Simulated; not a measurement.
{"formula": "Fe5Pd6Pt", "space_group": "Immm", "property": "electric field gradients and quadrupole couplings", "method": {"name": "r²SCAN", "program": "our DFT code", "known_error": "These runs use our DFT code's usual PAW data, as the ground state did."}, "notes": ["The gradients are for atoms at rest. Vzz is the tensor's principal value of largest size. A coupling is the size of eQVzz/h, for the isotope's tabulated quadrupole moment Q (Stone, IAEA, INDC(NDS)-0833, 2021). A site's number counts its element's sites in the structure's order.", "Spin–orbit coupling is left out, which can move the gradients at and beside Pt. In our tests it moved some heavy elements' by next to nothing, and Bi's in Bi₂Se₃ by over half.", "We haven't compared a gradient at Pt with measurement, so the known error doesn't cover it.", "The gradients are those of the magnetic state, whose order, uneven filling of the orbitals or slight distortion can give a site a gradient or an asymmetry that the structure's symmetry forbids. Where it makes a site's atoms differ, the largest is given. An NQR line leaves out the hyperfine field of that order, which would split it.", "The remaining notes are on the crystal's structure and ground state.", "r²SCAN puts the magnetic metals Cr, Fe and Co too low in energy beside many of their compounds, so one that has been made can seem unstable, most of all where that element is among its competing phases.", "r²SCAN can give a metal moments that are too large, or that the real one lacks, and can choose the wrong order."], "structure": {"cell": {"a": 3.826, "b": 7.603, "c": 11.532}, "sites": [["Fe", "2a", 0, 0, 0], ["Fe", "4i", 0, 0, 0.335], ["Fe", "4j", 0.5, 0, 0.1711], ["Pd", "4h", 0, 0.2644, 0.5], ["Pd", "8l", 0, 0.2438, 0.1676], ["Pt", "2d", 0.5, 0, 0.5]], "relaxed_in": "r²SCAN", "starting_structure": "a calculated one from the Alexandria database"}, "values": {"sites": {"Fe1": {"Vzz_1e21_V_per_m2": -0.97, "asymmetry": 0.31}, "Fe2": {"Vzz_1e21_V_per_m2": 2.58, "asymmetry": 0.29}, "Fe3": {"Vzz_1e21_V_per_m2": 6.3, "asymmetry": 0.09}, "Pd1": {"Vzz_1e21_V_per_m2": -2.9, "asymmetry": 0.35, "isotope": "105Pd", "quadrupole_coupling_size_MHz": 46.4, "highest_NQR_line_MHz": 13.6}, "Pd2": {"Vzz_1e21_V_per_m2": 2.64, "asymmetry": 0.79, "isotope": "105Pd", "quadrupole_coupling_size_MHz": 42.1, "highest_NQR_line_MHz": 11.5}, "Pt": {"Vzz_1e21_V_per_m2": -6.85, "asymmetry": 0.6, "Vzz_axis": "along b"}}}, "ground_state": {"method": "r²SCAN", "program": "our DFT code", "energy_above_hull_meV_per_atom": 32, "magnetic_order": "ferromagnetic"}, "notes_on_the_results": {"notes": ["By Löwdin's projections in our DFT code, Pt's d orbitals hold 9.11 electrons, and dxy + dx²−y² − (dxz + dyz)/2 − dz² is −0.01, with z along the axis of Vzz. These counts move charge from anions to cations, so they compare only between sites with like neighbours, and to about 0.03 electron. A positive imbalance makes Vzz more positive, but uneven p orbitals, which aren't counted, often outweigh it.", "The gradient at Pd1, Pd2 and Pt is what is left of large parts that cancel. In our repeats of gradients over 0.3 × 10²¹ V/m² that passed our other checks, our DFT code's and VASP's sizes differed by over a quarter at 3 of 36 sites of Pd.", "At Fe1, Fe2, Fe3, Pd1 and Pd2, a coarser mesh of k-points may change the gradient by up to a quarter, or by 0.04 × 10²¹ V/m² where it is small."]}, "run_times": {"this_property": ["Our DFT code, r²SCAN single point with electric field gradients, 3 runs (12 atoms, 1,152 k-points, spin-polarised): 40 s to 4.1 min each on 16 vCPUs, summing to 6.0 min.", "Our DFT code, r²SCAN search for the lowest filling of the orbitals with electric field gradients (12 atoms, 1,152 k-points, spin-polarised): 6.3 min on 16 vCPUs (Intel Xeon).", "Our DFT code, r²SCAN single point with electric field gradients on a coarser k-mesh as a check (12 atoms, 540 k-points, spin-polarised): 53 s on 16 vCPUs (Intel Xeon).", "Our DFT code, r²SCAN single point (12 atoms, 540 k-points, spin-polarised): 83 s on 16 vCPUs (Intel Xeon).", "Together these used 3.9 vCPU-hours."]}}